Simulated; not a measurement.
{"formula": "AgIrCl2F4", "space_group": "C2/m", "property": "Bader charges", "method": {"name": "r²SCAN, with Bader's analysis of the density", "program": "our DFT code", "known_error": "In our tests on over 100 crystals, our DFT code's and VASP's mean charges of an element differed by 0.01 e in the median, and by about 0.3 e at most, in perchlorates, where our DFT code's match a calculation with all the electrons."}, "notes": ["A Bader charge is not an oxidation state: in a salt it's usually smaller, and in an alloy it also counts how the atoms share the space.", "Our own script averages the atoms' charges, and gives any maximum of the density on a bond between two like atoms of a non-metal or metalloid to those atoms.", "Electrons between the atoms, as in an electride, count as an atom's unless the density has a maximum there.", "The values leave out spin–orbit coupling.", "The remaining notes are on the crystal's structure and ground state.", "Without a U, r²SCAN can turn an insulating oxide or halide with moments into a metal.", "The magnetic orders were compared without spin–orbit coupling, which is strong on Ir, and can change which is lowest.", "r²SCAN can give a metal moments that are too large, or that the real one lacks, and can choose the wrong order."], "caution": "The crystal's structure or ground state is in some doubt; see the notes after the results.", "values": {"mean_charges_e": {"Ag": 0.88, "Ir": 2.07, "Cl": -0.3, "F": -0.59}, "mean_basin_volumes_Å3": {"Ag": 19.4, "Ir": 12.0, "Cl": 24.6, "F": 13.9}}, "structure": {"cell": {"a": 9.154, "b": 6.703, "c": 5.058, "beta": 118.6}, "sites": [["Ag", "2a", 0, 0, 0], ["Ir", "2d", 0, 0.5, 0.5], ["Cl", "4i", 0.2519, 0, 0.5087], ["F", "8j", 0.0809, 0.2966, 0.7997]], "relaxed_in": "r²SCAN", "starting_structure": "a calculated one, made by putting other elements into a structure from the Materials Project or the Crystallography Open Database and relaxing it with the learned potential PET-OMat"}, "ground_state": {"method": "r²SCAN", "program": "our DFT code", "energy_above_hull_meV_per_atom": 0, "magnetic_order": "ferromagnetic", "kind_of_order_is_decided_in_this_method": false}, "notes_on_the_results": {"notes": ["The remaining notes are on the crystal's structure and ground state.", "The crystal's relaxation began in space group P-1 with 8 atoms in the primitive cell, and ended within 0.03 Å of the higher symmetry of space group C2/m.", "The magnetic order is undecided, since the lowest states are too close to rank with confidence."]}, "run_times": {"this_property": ["Our DFT code, r²SCAN single point with Bader charges (8 atoms, 768 k-points, spin-polarised): 43 s on 16 vCPUs (AMD EPYC)."]}}